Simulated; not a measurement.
{"property": "hyperfine couplings of a paramagnetic defect, as ESR and ENDOR would see them", "host": "3C-SiC", "formula": "SiC", "defect": "Ag on a site of Si", "symbol": "Ag_Si", "charge": -2, "spin_S": "1/2", "method": "Every coupling is calculated by DFT, and not measured, in the plane-wave PAW program VASP 6.6.1 (a patched build), with the tensors as in Szász, Hornos, Marsman and Gali (Phys. Rev. B 88, 075202). Each is under its method's name: the screened hybrid HSE06; DD-PBE0, an unscreened hybrid with a share of 1/ε∞ = 0.153 of exact exchange (with ε∞ from r²SCAN in our DFT code); the meta-GGA r²SCAN; or the GGA PBEsol. With less exact exchange a trapped carrier tends to spread further. The cell has 216 sites, on r²SCAN's lattice from our DFT code, with the Γ point alone, a cutoff of 400 eV and the PAW files Ag_sv_GW, C and Si_GW. The starting structure and the spin came from an earlier search over sites, shapes and spins, in r²SCAN and HSE06 in our DFT code. HSE06 relaxed it at that spin, aiming at forces under 0.05 eV/Å. Each method was then made self-consistent at that one structure and spin, from HSE06's orbitals. The contact term includes VASP's perturbative term for the core's polarisation at Ag and C, which VASP finds with a GGA's potential in every method. It leaves out the frozen core's polarisation at Si. The calculation is scalar-relativistic, with no spin–orbit coupling, and so has no g shift and no orbital term. It has no vibrations either. Nuclear spins, moments and abundances are from EasySpin's table, after Stone (IAEA INDC(NDS)-0658 and 0650).", "lab_check": "For transition-metal guests' own nuclei, the method missed its check against 28 measured couplings: HSE06's median error in a coupling's size was 39%, with 8 within 30%. DD-PBE0's was 39%, r²SCAN's 51% and PBEsol's 48%. Even the 16 d³ and d⁵ ions of V to Fe, which have little orbital moment, were all too small in size in HSE06, by 30 to 57%. The 5 d⁷ and d⁸ ions of Co, Ni and Cu, whose orbital term is left out, were all too large, by 15 to 216%. For nuclei other than transition-metal guests' own, the method passed its check against 73 measured couplings of 45 centres: HSE06's median error in a coupling's size was 7%, with 65 within 30%. DD-PBE0's was 7%, r²SCAN's 10% and PBEsol's 19%. HSE06's median error in 16 measured quadrupole couplings' sizes was 8%, and 58 of 71 centres had the point group of their source's model. Signs weren't checked, and many of the measured values were read from abstracts or from others' tables. Another 8 measured centres have no finished calculation.", "known_error": "In tests in HSE06 on a few centres, the largest coupling of the atom with the most spin changed by up to 7% in a cell twice as large (5 centres, in SiC, AlN, Si₃N₄ and HfO₂), by up to 3% with a higher cutoff and finer grids (9 centres), and by under 1% when relaxed further (10). In the first two of those tests, weaker couplings changed by up to 11% and 6%. All of those were at the Γ point. For five more centres in smaller cells of InGaZnO₄, In₂O₃ and ZnO, three of them at a mean-value point, the higher cutoff and finer grids changed none by over 4%. In narrower gaps the spin reaches further, and the errors are larger: for Se⁺ in Si, in PBEsol, 512 sites on a mesh changed the nearest Si's coupling by about 20%, and a weaker one by over a factor of two. Each PAW file was tested on a few small radicals or free ions, against all-electron X2C in PySCF in the same functional, with the coupling's operator by our own code. Each isotope below has VASP's error in a for the worst test with s-like spin, and for the worst with pure p or d spin, whose a comes from polarisation alone, where there was such a test. Those errors are percentages of the all-electron HSE06 value, and a positive one lies on the side away from zero. With p or d spin, much of r²SCAN's and PBEsol's difference from HSE06 in a is this error in the core's treatment, so b and the atoms' spins compare the functionals more fairly. The field gradients weren't tested in that way. Quadrupole couplings of B, Zn, Ga, Ge and In may be somewhat off. Searching 47 defects again, with three times the random moves, found a state that was over 0.1 eV lower at 5 of their 154 stable charges (3%), all in oxides.", "definitions": "Couplings are for H = S·A·I, with the state's whole spin S, and include the sign of the isotope's magnetic moment. The isotropic part a is the contact term. The axial part b is half of the dipolar principal value of largest size, so an axial tensor has a + 2b along its axis and a − b across it. At g = 2, 28.0 MHz splits a line by 1 mT. Vzz is the electric field gradient's principal value of largest size, and η is |Vxx − Vyy|/|Vzz|. In the methods other than HSE06, b and Vzz are from the principal values whose axes lie nearest to HSE06's. An atom's spin is the net spin, in electrons, of all the space that is nearer to it than to any other atom, so a vacancy's is shared among its neighbours. The parts by angular momentum are those within its PAW sphere, which misses much of a diffuse orbital and can take in some of a neighbour's. Places are in Å from the defect's middle. They and the axes are in the Cartesian frame of the primitive cell below. A small v is a vacancy.", "notes": ["In PBEsol the spin has clearly less symmetry than the point group given, so the values there are means over unlike nuclei or directions.", "Spin lies in the d shell of Ag. Except in high-spin d⁵ and octahedral d³, the missing orbital term can change its couplings by up to a factor of three, or even their sign.", "No mesh was run in this host to show the one k-point's error. In most centres in 4H-SiC a mesh moves some shell's coupling by over a tenth in PBEsol, so some here are probably as rough."], "structure_in_HSE06": {"in_words": "One Ag lies on a 4-fold site of Si, with 4 C at 2.15 to 2.16 Å.", "atoms_as_element_x_y_z_spin": ["Ag 0.00 0.00 0.00 0.19", "C 1.22 -1.22 -1.27 0.05", "C 1.22 1.27 1.23 0.05", "C -1.26 -1.23 1.23 0.05", "C -1.23 1.25 -1.25 0.41"]}, "spin_on_all_atoms_by_element": {"HSE06": {"Ag": 0.19, "C": 0.74, "Si": 0.07}, "DD-PBE0": {"Ag": 0.19, "C": 0.73, "Si": 0.08}, "r²SCAN": {"Ag": 0.18, "C": 0.76, "Si": 0.06}, "PBEsol": {"Ag": 0.17, "C": 0.74, "Si": 0.09}}, "isotopes": {"¹⁰⁷Ag": {"I": "1/2", "γ/2π_MHz/T": -1.731, "natural_abundance_percent": 51.839, "tests_on_radicals": {"with pure d spin": {"all_electron_a_in_HSE06_MHz": 108, "VASP's_error_percent": {"HSE06": 2}}, "with s-like spin": {"all_electron_a_in_HSE06_MHz": -1759, "VASP's_error_percent": {"HSE06": 1, "r²SCAN": 1, "PBEsol": 0}}, "VASP's_error_in_b_in_HSE06_percent": 1}}, "¹³C": {"I": "1/2", "γ/2π_MHz/T": 10.708, "natural_abundance_percent": 1.07, "tests_on_radicals": {"with s-like spin": {"all_electron_a_in_HSE06_MHz": 288, "VASP's_error_percent": {"HSE06": 1, "r²SCAN": 9, "PBEsol": 5}}, "with pure p spin": {"all_electron_a_in_HSE06_MHz": 83.2, "VASP's_error_percent": {"HSE06": 5, "r²SCAN": 40, "PBEsol": 19}}, "VASP's_error_in_b_in_HSE06_percent": 3}}, "²⁹Si": {"I": "1/2", "γ/2π_MHz/T": -8.465, "natural_abundance_percent": 4.6832, "tests_on_radicals": {"with s-like spin": {"all_electron_a_in_HSE06_MHz": -416, "VASP's_error_percent": {"HSE06": 1, "r²SCAN": -5, "PBEsol": 2}}, "with pure p spin": {"all_electron_a_in_HSE06_MHz": -145, "VASP's_error_percent": {"HSE06": 3, "PBEsol": 8}}, "VASP's_error_in_b_in_HSE06_percent": -1}}}, "about_the_shells": "No symmetry was imposed on the runs. The approximate point group has those of the crystal's operations that keep the nearby atoms within 0.07 Å (0.2 Å in a flexible network, if its bonds match), and the main spins and their couplings within 15%, in HSE06 or on a mesh if one was run. Spins and tensors are averaged over it, since the supercell and its k-point often have less symmetry than the defect. Where they split like nuclei by more than that, the group found is too low. A shell is the nuclei of one element that lie about as far from the defect's middle and whose principal values match within about 5% of the largest, by symmetry or by chance. Its values are their mean, and its place, neighbours and axis are those of one of them. Only the defect's own atoms, those with the most spin and the most strongly coupled are given, and none that lies nearly as close to the defect's image in the next cell. The values are for one frozen structure, whose spin can be gathered on fewer atoms than ESR finds. A real centre that hops or tunnels between like distortions shows their average, and one on another of the host's sites may differ.", "approximate_point_group": "C3v", "shells": [{"nucleus": "¹⁰⁷Ag", "count": 1, "role": "the defect's own", "place_Å": "0.00 0.00 0.00", "from_the_nearest_atom_with_the_most_spin_Å": 2.16, "neighbours": "4 C at 2.15 to 2.16 Å", "spin_on_each_atom": {"HSE06": 0.189, "DD-PBE0": 0.187, "r²SCAN": 0.179, "PBEsol": 0.17}, "spin_in_its_sphere_in_HSE06": {"s": -0.003, "p": 0.024, "d": 0.119, "f": 0.001}, "isotropic_a_MHz": {"DD-PBE0": 35.7, "r²SCAN": 37.7}, "core's_part_of_a_in_HSE06_MHz": 5.67, "axial_b_MHz": {"HSE06": -23.6, "DD-PBE0": -22.4, "r²SCAN": -21.5, "PBEsol": -17.8}, "principal_values_in_HSE06_MHz": [65.9, 65.9, -5.02], "axis_of_b_in_HSE06": "0.58 -0.58 0.58"}, {"nucleus": "¹³C", "count": 1, "role": "the one with the most spin in HSE06", "place_Å": "-1.23 1.25 -1.25", "neighbours": "3 Si at 1.83 to 1.84 Å and 1 Ag at 2.16 Å", "spin_on_each_atom": {"HSE06": 0.411, "DD-PBE0": 0.387, "r²SCAN": 0.393, "PBEsol": 0.318}, "spin_in_its_sphere_in_HSE06": {"s": 0.015, "p": 0.221}, "isotropic_a_MHz": {"DD-PBE0": 43.2, "r²SCAN": 69.9}, "core's_part_of_a_in_HSE06_MHz": -45.7, "axial_b_MHz": {"HSE06": 39.2, "DD-PBE0": 37.2, "r²SCAN": 39.0, "PBEsol": 30.0}, "principal_values_in_HSE06_MHz": [130, 12.2, 12.2], "axis_of_b_in_HSE06": "-0.58 0.58 -0.58"}, {"nucleus": "²⁹Si", "count": 3, "place_Å": "-2.19 2.19 0.00", "from_the_nearest_atom_with_the_most_spin_Å": 1.84, "neighbours": "4 C at 1.84 to 1.91 Å", "spin_on_each_atom": {"HSE06": 0.008, "DD-PBE0": 0.008, "r²SCAN": 0.006, "PBEsol": 0.01}, "spin_in_its_sphere_in_HSE06": {"s": -0.003, "p": -0.006, "d": 0.009}, "isotropic_a_MHz": {"DD-PBE0": 19.9, "r²SCAN": 21.1}, "axial_b_MHz": {"HSE06": 0.24, "DD-PBE0": 0.15, "r²SCAN": 0.05, "PBEsol": -0.04}, "principal_values_in_HSE06_MHz": [23.2, 22.5, 22.3], "axis_of_b_in_HSE06": "0.71 -0.71 0.05"}, {"nucleus": "¹³C", "count": 3, "place_Å": "-3.29 3.29 -1.09", "from_the_nearest_atom_with_the_most_spin_Å": 2.9, "neighbours": "4 Si at 1.87 to 1.91 Å", "spin_on_each_atom": {"HSE06": 0.031, "DD-PBE0": 0.031, "r²SCAN": 0.033, "PBEsol": 0.033}, "spin_in_its_sphere_in_HSE06": {"s": 0.003, "p": 0.017}, "isotropic_a_MHz": {"DD-PBE0": 14.2, "r²SCAN": 16.7}, "core's_part_of_a_in_HSE06_MHz": -3.34, "axial_b_MHz": {"HSE06": 3.34, "DD-PBE0": 3.39, "r²SCAN": 3.61, "PBEsol": 3.55}, "principal_values_in_HSE06_MHz": [21.7, 11.7, 11.6], "axis_of_b_in_HSE06": "0.67 -0.67 0.31"}, {"nucleus": "¹³C", "count": 3, "place_Å": "-1.26 -1.23 1.23", "from_the_nearest_atom_with_the_most_spin_Å": 3.51, "neighbours": "3 Si at 1.80 to 1.81 Å and 1 Ag at 2.15 Å", "spin_on_each_atom": {"HSE06": 0.051, "DD-PBE0": 0.053, "r²SCAN": 0.056, "PBEsol": 0.062}, "spin_in_its_sphere_in_HSE06": {"s": 0.002, "p": 0.027}, "isotropic_a_MHz": {"DD-PBE0": 3.71, "r²SCAN": 7.04}, "core's_part_of_a_in_HSE06_MHz": -5.65, "axial_b_MHz": {"HSE06": 5.16, "DD-PBE0": 5.23, "r²SCAN": 5.48, "PBEsol": 5.26}, "principal_values_in_HSE06_MHz": [-0.81, -0.24], "axis_of_b_in_HSE06": "0.09 0.70 -0.70"}, {"nucleus": "¹³C", "count": 3, "place_Å": "3.29 -3.28 -1.10", "from_the_nearest_atom_with_the_most_spin_Å": 6.4, "neighbours": "4 Si at 1.87 to 1.90 Å", "spin_on_each_atom": {"HSE06": 0.012, "DD-PBE0": 0.013, "r²SCAN": 0.014, "PBEsol": 0.015}, "spin_in_its_sphere_in_HSE06": {"s": 0.001, "p": 0.007}, "isotropic_a_MHz": {"DD-PBE0": 9.01, "r²SCAN": 10.3}, "core's_part_of_a_in_HSE06_MHz": -1.24, "axial_b_MHz": {"HSE06": 1.31, "DD-PBE0": 1.38, "r²SCAN": 1.45, "PBEsol": 1.53}, "principal_values_in_HSE06_MHz": [11.2, 7.33, 7.29], "axis_of_b_in_HSE06": "-0.68 0.68 0.28"}, {"nucleus": "²⁹Si", "count": 3, "place_Å": "2.17 -2.17 -0.04", "from_the_nearest_atom_with_the_most_spin_Å": 4.97, "neighbours": "4 C at 1.82 to 1.90 Å", "spin_on_each_atom": {"HSE06": 0.013, "DD-PBE0": 0.014, "r²SCAN": 0.013, "PBEsol": 0.015}, "spin_in_its_sphere_in_HSE06": {"p": 0.001, "d": 0.005}, "isotropic_a_MHz": {"DD-PBE0": -3.71, "r²SCAN": -3.26}, "axial_b_MHz": {"HSE06": -0.82, "DD-PBE0": -0.83, "r²SCAN": -0.85, "PBEsol": -0.75}, "principal_values_in_HSE06_MHz": [-5.17, -2.79, -2.61], "axis_of_b_in_HSE06": "0.36 -0.36 0.86"}, {"nucleus": "²⁹Si", "count": 3, "place_Å": "-4.37 4.37 -0.01", "from_the_nearest_atom_with_the_most_spin_Å": 4.6, "neighbours": "4 C at 1.87 to 1.89 Å", "spin_on_each_atom": {"HSE06": 0.003, "DD-PBE0": 0.004, "r²SCAN": 0.004, "PBEsol": 0.003}, "spin_in_its_sphere_in_HSE06": {"p": 0.002, "d": 0.001}, "isotropic_a_MHz": {"r²SCAN": -3.18}, "axial_b_MHz": {"HSE06": -0.8, "DD-PBE0": -0.81, "r²SCAN": -0.86, "PBEsol": -0.84}, "principal_values_in_HSE06_MHz": [-4.38, -2.02, -1.92], "axis_of_b_in_HSE06": "-0.57 0.57 0.58"}], "agreement_between_methods": {"about": "Each is against HSE06. The overlap is 1 − Σ|s − s′|/Σ(|s| + |s′|) over all atoms, and is 1 where their spins are the same. The counts and the mean are over the shells above that have a principal value of 5 MHz or more in HSE06, and the mean is of the changes' sizes, in the principal value whose axis lies nearest to that of HSE06's largest.", "DD-PBE0": {"overlap_of_the_atoms'_spins": 0.97, "shells_with_the_same_sign_of_a": "7 of 7", "same_strongest_shell": true, "mean_change_in_the_largest_principal_value_percent": 7}, "r²SCAN": {"overlap_of_the_atoms'_spins": 0.96, "shells_with_the_same_sign_of_a": "7 of 7", "same_strongest_shell": true, "mean_change_in_the_largest_principal_value_percent": 12}, "PBEsol": {"overlap_of_the_atoms'_spins": 0.88, "shells_with_the_same_sign_of_a": "7 of 7", "same_strongest_shell": true, "mean_change_in_the_largest_principal_value_percent": 25}}, "host_crystal": {"space_group": "F-43m", "primitive_cell_Å": ["2.1783 -2.1783 0.0000", "-2.1783 0.0000 -2.1783", "2.1783 2.1783 0.0000"], "supercell_matrix": [[-3, 0, 3], [-3, 0, -3], [-3, -6, -3]], "nearest_image_Å": 13.1}, "run_times": ["a rough start in PBEsol or PBEsol+U, an HSE06 relaxation, and the couplings in HSE06 and then in the three other methods, in VASP (216 atoms): 6,845 s on 16 vCPUs (Intel Xeon)."]}